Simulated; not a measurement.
{"material": "HfO2 with Ti on 6.25% of the cation sites, as a (001) film at -1% biaxial strain", "series": ["Fluorite oxides with 2 Ti on cation sites, in a cell of 32 formula units, as a (001) film at -1% strain: the host changes", "HfO2 with 2 X on cation sites, in a cell of 32 formula units, as a (001) film at -1% strain: the element X changes", "HfO2 with 2 Ti on cation sites, in a cell of 32 formula units, as a (001) film: the strain changes"], "method": "Plane-wave PAW DFT in our DFT code, with static nuclei, in a neutral periodic cell of 32 formula units, Hf30Ti2O64. Structures were searched with the learned potential PET-MAD, which also proposed the steps, and relaxed on r²SCAN+rVV10's forces at the k-point (¼, ¼, ¼). Values in r²SCAN, PBEsol and LDA are each relaxed again in that functional, on its own lattice, and HSE06's are single points on the r²SCAN+rVV10 structures. Energies, gaps and charges are taken on four k-points that include Γ, after a search for lower electronic states, which also tries spin in the main method, and in the others if the gap is narrow. A gap is between the last filled and the first empty level there, a defect's included. The smooth cutoff is centred at 570 eV, or 510 eV in HSE06. The film is a bulk cell with no surfaces, whose plane is held at this strain from the same composition's stress-free polar phase (positive is tensile). It can stretch and shear out of that plane. The polar phase's long axis is a, its polar and spacer layers alternate along b, and its polar axis is c. Space groups are those of the pure oxides. Each phase was tested for a plateau by relaxing its atoms further, towards 0.001 eV/Å, and then its cell if they moved, and any fall of over 0.5 meV per formula unit was kept. The cations are in one fixed quasi-random arrangement. Coordinations are Hoppe's effective ones, with their weighted bond lengths. The search for the tetragonal phase leans against forms in which Hf and Zr lose their eighth bond, and of two searches for a sevenfold phase, one that keeps it whole is preferred to one that half collapses. Each rival phase is clamped to the same plane, in the lowest of the orientations that fit it best. The polar phase has the film's named orientation, and is listed again in its own lowest one, which is the fair match for its rivals. Lattices are in the first one's axes. The orientations that are tried follow the pure phase's shape and symmetry, so with dopants or vacancies an untried one can lie lower. The other methods keep the main one's orientations, which needn't be their lowest, as the functionals differ in how far they favour a denser one. A phase that wasn't found may last in an orientation that fits less well. Two cells' levels are lined up by the mean electrostatic potential at their O atoms. There is no vibrational, surface or interface energy.", "known_errors": ["The checks against measurements give mean differences, for r²SCAN+rVV10 unless another method is named. Our marks were set beforehand. A value's is in brackets, and changes between compositions or stresses have to be within 50% of their size, with 80% going the right way.", "The polar phase's lattice constants, against measured ones of HfO2 with Ce, Y or Zr and of ZrO2: 0.6% off on 16 values (mark 1%). This met our marks.", "The HSE06 gap, against a film of Hf0.5Zr0.5O2: 6% too high on 1 value (mark 10%). This met our marks.", "The tetragonal phase's energy over the monoclinic's at 0 K, against the heats of that change in hot HfO2 and ZrO2: 28% too high on 2 values (mark 30%); the change is 98% off. This missed our marks.", "Whether the dopants with which one lab found a high remanent polarisation (Y, La, Sr, Ba, Nd, Sm and Er) favour polar over monoclinic HfO2, at 6.25%, more than those with a low one (Al, Ga, In, Mg, Co and Ni): 42 of 42 pairs go the right way. This met our marks. The order within either group wasn't tested.", "Which way HfO2's phases move with more Y, Sr, Ba, Mg or Ce, against experiment: 5 of 6 go the right way. This met our marks. The wrong one is Mg's.", "Other dopants weren't checked, nor the effects of vacancies or strain.", "VASP's r²SCAN+rVV10 differs by 6% on 23 energies (of 36 meV per formula unit on average).", "In undoped crystals, on 33 energies (of 47 meV per formula unit on average), the differences from the RPA are 6% for r²SCAN+rVV10, 33% for r²SCAN, 13% for PBEsol, 35% for LDA and 50% for HSE06.", "A doped cell's stress-free phases are searched twice, the second time harder. So a lower form may remain.", "Another quasi-random arrangement of the dopants changed 84 energies between phases by 24% on average, and 28 meV per formula unit at most."], "doubts": ["Some of these results are doubtful; see the notes after them."], "energy_over_the_polar_phase_meV_per_formula_unit": {"monoclinic (P2₁/c)": {"r²SCAN+rVV10": -41.0, "r²SCAN": -55.7, "PBEsol": -56.5, "LDA": -46.2, "HSE06": -61.0, "methods_agree_on_the_sign": "yes"}, "antipolar orthorhombic (Pbca)": {"r²SCAN+rVV10": -23.7, "r²SCAN": -19.5, "PBEsol": -20.4, "LDA": -22.4, "HSE06": -19.4, "methods_agree_on_the_sign": "yes"}, "tetragonal (P4₂/nmc)": {"r²SCAN+rVV10": 61.4, "r²SCAN": 56.8, "PBEsol": 54.0, "LDA": 55.7, "HSE06": 49.1, "methods_agree_on_the_sign": "yes"}, "non-polar orthorhombic (Pbcn)": {"r²SCAN+rVV10": 38.3, "r²SCAN": -3.0, "PBEsol": 37.4, "LDA": 94.0, "HSE06": -38.3, "methods_agree_on_the_sign": "no"}, "best-oriented polar": {"r²SCAN+rVV10": 0.0, "r²SCAN": 0.0, "PBEsol": 0.0, "LDA": 0.0, "HSE06": 0.0, "methods_agree_on_the_sign": "too close to tell"}}, "lowest_of_these": {"r²SCAN+rVV10": "monoclinic", "r²SCAN": "monoclinic", "PBEsol": "monoclinic", "LDA": "monoclinic", "HSE06": "monoclinic"}, "changes": {"from": "HfO2 with Ti on 6.25% of the cation sites, as a (001) film at 0% biaxial strain", "the monoclinic (P2₁/c) phase's energy over that of the polar phase in the film's named orientation, in meV per formula unit": {"r²SCAN+rVV10": 1.0, "r²SCAN": -0.4, "PBEsol": 1.4, "LDA": 2.5, "HSE06": -0.1, "methods_agree_on_the_sign": "too close to tell"}, "the antipolar orthorhombic (Pbca) phase's energy over that of the polar phase in the film's named orientation, in meV per formula unit": {"r²SCAN+rVV10": -8.3, "r²SCAN": -9.5, "PBEsol": -7.5, "LDA": -6.5, "HSE06": -13.1, "methods_agree_on_the_sign": "yes"}, "the tetragonal (P4₂/nmc) phase's energy over that of the polar phase in the film's named orientation, in meV per formula unit": {"r²SCAN+rVV10": 2.5, "r²SCAN": 3.3, "PBEsol": 0.8, "LDA": -1.0, "HSE06": 0.7, "methods_agree_on_the_sign": "too close to tell", "note": "In the other case the tetragonal cell has lost many of its eighth bonds."}, "the non-polar orthorhombic (Pbcn) phase's energy over that of the polar phase in the film's named orientation, in meV per formula unit": {"r²SCAN+rVV10": -26.4, "r²SCAN": -27.5, "PBEsol": -24.6, "LDA": -23.8, "HSE06": -27.6, "methods_agree_on_the_sign": "yes"}, "the best-oriented polar phase's energy over that of the polar phase in the film's named orientation, in meV per formula unit": {"r²SCAN+rVV10": 0.0, "r²SCAN": 0.0, "PBEsol": 0.0, "LDA": 0.0, "HSE06": 0.0, "methods_agree_on_the_sign": "too close to tell"}, "the polar phase's gap, in eV": {"r²SCAN+rVV10": 0.03, "r²SCAN": 0.01, "PBEsol": 0.02, "LDA": 0.02, "HSE06": 0.03, "methods_agree_on_the_sign": "too close to tell"}, "the polar phase's last filled and first empty levels, in eV": {"HSE06": [0.01, 0.04]}}, "phases": {"polar orthorhombic (Pca2₁)": {"search": "PET-MAD relaxed 17 starts, of which 17 kept this phase, and r²SCAN+rVV10 refined 1.", "r²SCAN+rVV10": {"a_b_c_A": [5.17, 4.949, 5.06], "angles_deg": [90.2, 90.0, 90.0], "volume_per_cation_site_A3": 32.37, "by_element": {"Ti": {"coordination": 6.3, "bond_A": 2.025, "bader_charge_e": 2.36}, "Hf": {"coordination": 6.8, "bond_A": 2.122, "bader_charge_e": 2.73}, "O": {"coordination": 3.4, "bond_A": 2.112, "bader_charge_e": -1.35}}, "mean_anion_shifts_from_fluorite_A": {"tetragonal_along_a": 0.347, "polar_along_c": 0.294, "antipolar_along_c": 0.294}, "mean_stress_in_the_plane_GPa": -5.0, "rms_shift_from_the_pure_phase_A": 0.05}, "r²SCAN": {"a_b_c_A": [5.19, 4.961, 5.075], "angles_deg": [90.2, 90.0, 90.0]}, "PBEsol": {"a_b_c_A": [5.167, 4.949, 5.06], "angles_deg": [90.2, 90.0, 90.0]}, "LDA": {"a_b_c_A": [5.118, 4.908, 5.016], "angles_deg": [90.2, 90.0, 90.0]}, "gap_eV": {"r²SCAN+rVV10": 3.41, "r²SCAN": 3.39, "PBEsol": 3.02, "LDA": 3.04, "HSE06": 4.7}}, "monoclinic (P2₁/c)": {"search": "PET-MAD relaxed 20 starts, of which 20 kept this phase, and r²SCAN+rVV10 refined 3.", "r²SCAN+rVV10": {"a_b_c_A": [5.17, 4.949, 5.27], "angles_deg": [98.4, 90.0, 90.0], "volume_per_cation_site_A3": 33.35, "by_element": {"Ti": {"coordination": 5.9, "bond_A": 2.009, "bader_charge_e": 2.35}, "Hf": {"coordination": 6.7, "bond_A": 2.115, "bader_charge_e": 2.72}, "O": {"coordination": 3.4, "bond_A": 2.108, "bader_charge_e": -1.35}}, "mean_stress_in_the_plane_GPa": -4.9}, "r²SCAN": {"a_b_c_A": [5.19, 4.961, 5.3], "angles_deg": [98.5, 90.0, 90.0]}, "PBEsol": {"a_b_c_A": [5.167, 4.949, 5.285], "angles_deg": [98.7, 90.0, 90.0]}, "LDA": {"a_b_c_A": [5.118, 4.908, 5.232], "angles_deg": [98.7, 90.0, 90.0]}, "gap_eV": {"r²SCAN+rVV10": 3.5, "r²SCAN": 3.46, "PBEsol": 3.08, "LDA": 3.1, "HSE06": 4.77}, "last_filled_and_first_empty_levels'_shifts_from_the_polar_phase_eV": {"HSE06": [-0.06, 0.01]}}, "antipolar orthorhombic (Pbca)": {"search": "PET-MAD relaxed 19 starts, of which 19 kept this phase, and r²SCAN+rVV10 refined 3.", "r²SCAN+rVV10": {"a_b_c_A": [5.17, 4.949, 5.053], "volume_per_cation_site_A3": 32.32, "by_element": {"Ti": {"coordination": 6.5, "bond_A": 2.039, "bader_charge_e": 2.36}, "Hf": {"coordination": 6.9, "bond_A": 2.126, "bader_charge_e": 2.73}, "O": {"coordination": 3.4, "bond_A": 2.117, "bader_charge_e": -1.35}}, "mean_stress_in_the_plane_GPa": -3.0}, "r²SCAN": {"a_b_c_A": [5.19, 4.961, 5.065]}, "PBEsol": {"a_b_c_A": [5.167, 4.949, 5.052]}, "LDA": {"a_b_c_A": [5.118, 4.908, 5.009]}, "gap_eV": {"r²SCAN+rVV10": 3.45, "r²SCAN": 3.42, "PBEsol": 3.07, "LDA": 3.09, "HSE06": 4.74}, "last_filled_and_first_empty_levels'_shifts_from_the_polar_phase_eV": {"HSE06": [-0.13, -0.1]}}, "tetragonal (P4₂/nmc)": {"search": "PET-MAD relaxed 18 starts, of which 18 kept this phase, and r²SCAN+rVV10 refined 4.", "r²SCAN+rVV10": {"a_b_c_A": [5.17, 4.949, 5.112], "angles_deg": [92.0, 90.7, 90.0], "volume_per_cation_site_A3": 32.67, "by_element": {"Ti": {"coordination": 5.3, "bond_A": 1.945, "bader_charge_e": 2.36}, "Hf": {"coordination": 6.6, "bond_A": 2.119, "bader_charge_e": 2.73}, "O": {"coordination": 3.3, "bond_A": 2.106, "bader_charge_e": -1.35}}, "mean_stress_in_the_plane_GPa": -5.0, "rms_shift_from_the_pure_phase_A": 0.32, "share_of_Hf_and_Zr_with_eight_bonds_of_those_that_vacancies_allow": 0.33}, "r²SCAN": {"a_b_c_A": [5.19, 4.961, 5.126], "angles_deg": [91.9, 90.6, 90.0]}, "PBEsol": {"a_b_c_A": [5.167, 4.949, 5.113], "angles_deg": [92.0, 90.7, 90.0]}, "LDA": {"a_b_c_A": [5.118, 4.908, 5.068], "angles_deg": [92.2, 90.7, 90.0]}, "gap_eV": {"r²SCAN+rVV10": 3.69, "r²SCAN": 3.71, "PBEsol": 3.26, "LDA": 3.25, "HSE06": 5.02}, "last_filled_and_first_empty_levels'_shifts_from_the_polar_phase_eV": {"HSE06": [-0.13, 0.18]}}, "non-polar orthorhombic (Pbcn)": {"search": "PET-MAD relaxed 17 starts, of which 17 kept this phase, and r²SCAN+rVV10 refined 1.", "r²SCAN+rVV10": {"a_b_c_A": [5.17, 4.949, 5.649], "volume_per_cation_site_A3": 36.13, "by_element": {"Ti": {"coordination": 5.6, "bond_A": 1.972, "bader_charge_e": 2.38}, "Hf": {"coordination": 5.8, "bond_A": 2.083, "bader_charge_e": 2.74}, "O": {"coordination": 2.9, "bond_A": 2.074, "bader_charge_e": -1.36}}, "mean_stress_in_the_plane_GPa": 1.8}, "r²SCAN": {"a_b_c_A": [5.19, 4.961, 5.67]}, "PBEsol": {"a_b_c_A": [5.167, 4.949, 5.653]}, "LDA": {"a_b_c_A": [5.118, 4.908, 5.593]}, "gap_eV": {"r²SCAN+rVV10": 3.94, "r²SCAN": 3.87, "PBEsol": 3.53, "LDA": 3.62, "HSE06": 5.24}, "last_filled_and_first_empty_levels'_shifts_from_the_polar_phase_eV": {"HSE06": [-0.38, 0.16]}}, "best-oriented polar": {"search": "PET-MAD relaxed 20 starts, of which 20 kept this phase, and r²SCAN+rVV10 refined 3.", "r²SCAN+rVV10": {"a_b_c_A": [5.17, 4.949, 5.06], "angles_deg": [90.2, 90.0, 90.0], "volume_per_cation_site_A3": 32.37, "by_element": {"Ti": {"coordination": 6.3, "bond_A": 2.025, "bader_charge_e": 2.36}, "Hf": {"coordination": 6.8, "bond_A": 2.122, "bader_charge_e": 2.73}, "O": {"coordination": 3.4, "bond_A": 2.112, "bader_charge_e": -1.35}}, "mean_stress_in_the_plane_GPa": -5.0}, "r²SCAN": {"a_b_c_A": [5.19, 4.961, 5.075], "angles_deg": [90.2, 90.0, 90.0]}, "PBEsol": {"a_b_c_A": [5.167, 4.949, 5.06], "angles_deg": [90.2, 90.0, 90.0]}, "LDA": {"a_b_c_A": [5.118, 4.908, 5.016], "angles_deg": [90.2, 90.0, 90.0]}, "gap_eV": {"r²SCAN+rVV10": 3.41, "r²SCAN": 3.39, "PBEsol": 3.02, "LDA": 3.04, "HSE06": 4.7}, "last_filled_and_first_empty_levels'_shifts_from_the_polar_phase_eV": {"HSE06": [0.0, 0.0]}}}, "r²SCAN+rVV10_structure_of_the_polar_phase": {"cell_A": [[10.34, 0.0, 0.0], [0.0, 9.897, 0.0], [-0.001, -0.037, 10.121]], "fractional_positions": {"Ti": "0.0190 0.0058 0.0000; 0.2310 0.5056 0.2509", "Hf": "0.0170 0.0095 0.4998; 0.9850 0.2391 0.2477; 0.9835 0.2397 0.7513; 0.0186 0.5103 0.0025; 0.0171 0.5086 0.4978; 0.9864 0.7414 0.2506; 0.9840 0.7417 0.7496; 0.2322 0.0105 0.2479; 0.2320 0.0085 0.7523; 0.2636 0.2415 0.0003; 0.2661 0.2416 0.5000; 0.2326 0.5101 0.7491; 0.2665 0.7406 0.0021; 0.2653 0.7382 0.4966; 0.5156 0.0109 0.0012; 0.5156 0.0088 0.4998; 0.4843 0.2433 0.2523; 0.4830 0.2415 0.7501; 0.5161 0.5101 0.9997; 0.5161 0.5095 0.4991; 0.4819 0.7386 0.2491; 0.4825 0.7412 0.7492; 0.7342 0.0090 0.2487; 0.7336 0.0106 0.7502; 0.7689 0.2390 0.9989; 0.7669 0.2407 0.4996; 0.7347 0.5093 0.2495; 0.7339 0.5103 0.7514; 0.7665 0.7440 0.0024; 0.7663 0.7407 0.5000", "O": "0.1312 0.1474 0.1251; 0.1188 0.1468 0.3756; 0.1319 0.1467 0.6268; 0.1139 0.1425 0.8797; 0.0694 0.4144 0.1865; 0.1874 0.4135 0.4269; 0.0657 0.4112 0.6799; 0.1840 0.4116 0.9296; 0.1371 0.6417 0.1298; 0.1194 0.6443 0.3739; 0.1303 0.6476 0.6251; 0.1178 0.6494 0.8775; 0.0636 0.9129 0.1752; 0.1834 0.9101 0.4282; 0.0646 0.9124 0.6816; 0.1808 0.9155 0.9383; 0.3812 0.1104 0.1263; 0.3678 0.1028 0.3751; 0.3806 0.1030 0.6259; 0.3664 0.1051 0.8763; 0.3117 0.3495 0.1886; 0.4371 0.3351 0.4367; 0.3149 0.3388 0.6828; 0.4341 0.3380 0.9349; 0.3809 0.6036 0.1242; 0.3645 0.5983 0.3694; 0.3803 0.6033 0.6226; 0.3682 0.6039 0.8741; 0.3160 0.8405 0.1817; 0.4346 0.8348 0.4334; 0.3130 0.8374 0.6829; 0.4328 0.8401 0.9317; 0.6330 0.1475 0.1254; 0.6185 0.1466 0.3745; 0.6307 0.1474 0.6247; 0.6178 0.1471 0.8752; 0.5652 0.4131 0.1834; 0.6856 0.4123 0.4321; 0.5647 0.4137 0.6838; 0.6861 0.4127 0.9335; 0.6326 0.6469 0.1247; 0.6181 0.6464 0.3745; 0.6312 0.6468 0.6249; 0.6182 0.6485 0.8755; 0.5639 0.9123 0.1825; 0.6854 0.9129 0.4335; 0.5643 0.9127 0.6828; 0.6845 0.9137 0.9339; 0.8865 0.0989 0.1197; 0.8695 0.1031 0.3728; 0.8810 0.1032 0.6240; 0.8696 0.1035 0.8744; 0.8176 0.3370 0.1820; 0.9358 0.3367 0.4322; 0.8148 0.3378 0.6836; 0.9353 0.3410 0.9323; 0.8838 0.6046 0.1259; 0.8689 0.6033 0.3752; 0.8818 0.6033 0.6254; 0.8694 0.6099 0.8770; 0.8141 0.8354 0.1868; 0.9359 0.8372 0.4336; 0.8148 0.8376 0.6850; 0.9379 0.8505 0.9378"}}, "notes_on_the_results": {"doubts": ["The cell that is listed as tetragonal is so only on average. It has distorted with the cell's own period, and only 33% of the Hf and Zr that could have eight bonds keep them. An undistorted tetragonal phase would lie higher."]}, "run_times": ["one phase's search with PET-MAD, and its r²SCAN+rVV10 relaxations in our DFT code, 5 runs (96 atoms): 180 to 421 s each on 4 vCPUs (AMD EPYC).", "one phase's search with PET-MAD, and its r²SCAN+rVV10 relaxations in our DFT code, 5 runs (96 atoms): 135 to 474 s each on 8 vCPUs (AMD EPYC).", "tighter r²SCAN+rVV10 relaxations of the phases in our DFT code, 7 runs (96 atoms): 64 to 178 s each on 8 vCPUs (AMD EPYC, Intel Xeon).", "one phase's r²SCAN+rVV10 relaxations in our DFT code as a clamped film, with starts and steps from PET-MAD, 6 runs (96 atoms): 280 to 827 s each on 8 vCPUs (Intel Xeon).", "r²SCAN+rVV10 single points in our DFT code, with a search for lower electronic states and Bader charges (96 atoms): 1,827 s on 8 vCPUs (AMD EPYC).", "the phases, bands and saddle relaxed again in r²SCAN, in our DFT code, with steps from PET-MAD (96 atoms): 2,905 s on 8 vCPUs (Intel Xeon).", "tighter r²SCAN relaxations of the phases in our DFT code (96 atoms): 671 s on 8 vCPUs (Intel Xeon).", "r²SCAN single points in our DFT code, with a search for lower electronic states (96 atoms): 1,674 s on 8 vCPUs (Intel Xeon).", "the phases, bands and saddle relaxed again in PBEsol, in our DFT code, with steps from PET-MAD (96 atoms): 1,730 s on 8 vCPUs (Intel Xeon).", "tighter PBEsol relaxations of the phases in our DFT code (96 atoms): 750 s on 8 vCPUs (Intel Xeon).", "PBEsol single points in our DFT code, with a search for lower electronic states (96 atoms): 288 s on 8 vCPUs (Intel Xeon).", "the phases, bands and saddle relaxed again in LDA, in our DFT code, with steps from PET-MAD (96 atoms): 1,722 s on 8 vCPUs (Intel Xeon).", "tighter LDA relaxations of the phases in our DFT code (96 atoms): 270 s on 8 vCPUs (Intel Xeon).", "LDA single points in our DFT code, with a search for lower electronic states (96 atoms): 349 s on 8 vCPUs (Intel Xeon).", "HSE06 single points in our DFT code, with a search for lower electronic states (96 atoms): 3,056 s on 16 vCPUs (AMD EPYC)."]}